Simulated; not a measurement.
{"formula": "Li6Mn5SbO12", "space_group": "C2", "property": "relaxed structure and formation energy", "method": {"name": "r²SCAN+U (U = 1.7 eV on Mn)", "program": "dft", "known_error": "On oxides and halides with a U in our tests, it missed measured formation enthalpies by 0.03 eV per atom and volumes by 1% on average. Its competing phases and elements may have used any of our builds. Put on one zero, their energies agreed within 0.13 meV per atom in nine of ten, but about one magnetic run in fifty ended in another state."}, "notes": ["A learned potential took the relaxation's first steps, and DFT finished it. No distortion of lower symmetry was looked for, except any that an order of spins or orbitals brings, so the crystal may be unstable against one.", "The values with spin–orbit coupling rest on a further run, with no atom moved and the spins started along c. All the others leave it out.", "The hull is built from a list of measured and predicted phases of these elements, in the same method. Most of those were relaxed by a learned potential and then loosely by DFT, which in a few left the potential's cell as it was.", "The energies of the metals with a U, and of O₂, F₂ and Cl₂, each have a shift that is fitted to measured formation enthalpies.", "A label such as Li1 counts that element's sites, in the structure's order.", "The formation energy is relative to bcc Li, Mn's fitted energy, rhombohedral Sb and O₂'s fitted energy.", "In our tests on oxides, the gap in r²SCAN with a U missed measured ones by 0.5 eV on average, and was about as often too wide as too narrow.", "r²SCAN+U can choose the wrong magnetic order, or give one to a crystal that really has none."], "caution": "Some of these results are doubtful; see the notes after them.", "values": {"formation_energy_eV_per_atom": -2.062, "energy_above_hull_meV_per_atom": 57, "band_gap_eV": 0.81, "density_g_per_cm3": 4.18, "volume_Å3_per_atom": 10.44, "magnetic_order": "antiferromagnetic", "kind_of_order_is_decided_in_this_method": true, "net_moment_μB_per_formula_unit": 0.0, "formation_energy_with_spin_orbit_eV_per_atom": -2.06, "band_gap_with_spin_orbit_eV": 0.81, "dimensions_of_bonding": 3, "is_polar": true, "nearest_neighbours_Å": {"Li–O": 1.83, "Mn–O": 1.95, "Sb–O": 1.95}, "neighbours": {"Li1": "4 O at 1.89 to 2.14 Å [LiO₄ tetrahedron, uneven bonds, angles 96 to 122°]", "Li2 and Li3": "4 O at 1.83 to 2.14 Å [LiO₄, with angles of 89 to 124°]", "Mn1 and Mn2": "6 O (4 at 1.95 to 1.98 and 2 at 2.33 to 2.34 Å) [MnO₆ octahedron, uneven bonds, angles 82 to 93°]", "Mn3": "6 O (4 at 2.13 and 2 at 2.34 Å) [MnO₆ octahedron, angles 82 to 98°]", "Mn4": "6 O (2 at 1.95, 2 at 1.98 and 2 at 2.21 Å) [MnO₆ octahedron, uneven bonds, angles 78 to 97°]", "Mn5": "6 O (4 at 2.14 and 2 at 2.24 Å) [MnO₆ octahedron, angles 80 to 101°]", "Sb": "6 O (2 at 1.95, 2 at 1.99 and 2 at 2.03 Å) [SbO₆ octahedron, angles 80 to 96°]", "O1": "3 Mn (2 at 1.98 and 1 at 2.34 Å) and 3 Li (1 at 2.07, 1 at 2.10 and 1 at 2.14 Å)", "O2 and O3": "3 Li at 1.94 to 2.14 Å and 3 Mn at 1.95 to 2.34 Å", "O4": "1 Li at 1.88 Å, 2 Mn at 1.95 and 2.24 Å and 1 Sb at 1.99 Å", "O5 and O6": "1 Li at 1.83 to 1.89 Å, 1 Sb at 1.95 to 2.03 Å and 2 Mn at 1.98 to 2.21 Å"}, "shortest_distances_of_other_pairs_Å": {"Li–Mn": 2.76, "Li–Li": 2.91, "Mn–Sb": 2.96, "Mn–Mn": 2.96, "Li–Sb": 3.4}, "lowest_mixture_of_other_formulas": [{"formula": "LiMnO2", "space_group": "P2_1/c", "share_of_atoms": 0.8, "formation_energy_eV_per_atom": -2.177, "structure_is_by_analogy": true}, {"formula": "Li3SbO4", "space_group": "P2/c", "share_of_atoms": 0.133, "formation_energy_eV_per_atom": -2.096, "structure_is_from": "the Materials Project"}, {"formula": "MnSb2O4", "space_group": "P4_2/mbc", "share_of_atoms": 0.058, "formation_energy_eV_per_atom": -1.671, "structure_is_from": "the Materials Project"}, {"formula": "Sb", "share_of_atoms": 0.008}], "energy_above_that_mixture_meV_per_atom": 57}, "structure": {"cell": {"a": 5.479, "b": 8.926, "c": 10.383, "beta": 99.26}, "sites": [["Li", "4c", 0.2401, 0, 0.7839], ["Li", "4c", 0.2539, 0.1648, 0.212], ["Li", "4c", 0.2448, 0.3265, 0.7844], ["Mn", "2a", 0, 0.3304, 0], ["Mn", "2a", 0, 0.6646, 0], ["Mn", "2a", 0, 0.9966, 0], ["Mn", "2b", 0, 0.1603, 0.5], ["Mn", "2b", 0, 0.8276, 0.5], ["Sb", "2b", 0, 0.4964, 0.5], ["O", "4c", 0.0914, 0.497, 0.8918], ["O", "4c", 0.0975, 0.8174, 0.8831], ["O", "4c", 0.0997, 0.1774, 0.8846], ["O", "4c", 0.1688, 0.3253, 0.6011], ["O", "4c", 0.1867, 0.647, 0.6103], ["O", "4c", 0.2107, 0.006, 0.6]], "relaxed_in": "r²SCAN+U (U = 1.7 eV on Mn)", "before_relaxation": {"source": "a calculated one from the Materials Project", "space_group": "C2", "cell": {"a": 5.533, "b": 9.077, "c": 10.54, "beta": 98.7}, "sites": [["Li", "4c", 0.2457, 0, 0.7835], ["Li", "4c", 0.2491, 0.1661, 0.2122], ["Li", "4c", 0.2493, 0.3276, 0.785], ["Mn", "2a", 0, 0.3315, 0], ["Mn", "2a", 0, 0.6647, 0], ["Mn", "2a", 0, 0.9978, 0], ["Mn", "2b", 0, 0.166, 0.5], ["Mn", "2b", 0, 0.8299, 0.5], ["Sb", "2b", 0, 0.5007, 0.5], ["O", "4c", 0.0923, 0.4976, 0.8908], ["O", "4c", 0.0995, 0.8185, 0.8839], ["O", "4c", 0.1014, 0.1777, 0.885], ["O", "4c", 0.1667, 0.3303, 0.6017], ["O", "4c", 0.1853, 0.6516, 0.6097], ["O", "4c", 0.2072, 0.0099, 0.5991]]}}, "notes_on_the_results": {"notes": ["Through its 4 O, each Li shares edges with 3 Mn, and corners with 6 Li (Li–O–Li 91 to 102°), 5 Mn and 1 Sb. Through their 6 O, Mn1 to Mn3 each share edges with 6 Li and 6 Mn, and corners with 6 Li. Through their 6 O, Mn4 and Mn5 each share edges with 3 Mn and 3 Sb, and corners with 6 Li. Through its 6 O, Sb shares edges with 6 Mn, and corners with 6 Li.", "The LiMnO₂ in the mixture lies 10 meV per atom below a measured form, which is in space group Pmmn (COD 4001898).", "No other structure of this formula was found to lie lower.", "Occupations of the d shells' natural orbitals, out of 1 for each spin, with U = 1.7 eV on Mn: Mn1, majority 1.00 × 3, 0.98, 0.48 and minority 0.25, 0.14, 0.09, 0.08, 0.07; Mn2, majority 1.00 × 3, 0.99, 0.48 and minority 0.25, 0.14, 0.09, 0.07 × 2; Mn3, majority 1.00 × 2, 0.99 × 3 and minority 0.12, 0.09, 0.04 × 3; Mn4, majority 1.00 × 2, 0.99 × 2, 0.48 and minority 0.24, 0.15, 0.07, 0.06, 0.05. Other sites are left out.", "The electrons with a U may settle in several states, and this is the lowest that a search found in this cell.", "Whether the band gap is direct is left open, since the calculated cell, of 48 atoms, is nearly 6 copies of a smaller one, whose bands it folds together."]}, "run_times": {"relaxation_and_ground_state": ["The learned potential PET-OMat, first guess at the structure, which DFT may not use (24 atoms): 11 s on 4 vCPUs (AMD EPYC).", "r²SCAN+U single point, 55 runs (spin-polarised): from 9 s (24 atoms, 50 k-points, light settings) to 52 s (48 atoms, 25 k-points, light settings) on 16 vCPUs (Intel Xeon), summing to 20 min.", "r²SCAN+U search for the lowest filling of the orbitals (24 atoms, 12 k-points, spin-polarised, light settings): 3.0 min on 4 vCPUs (Intel Xeon).", "r²SCAN+U search for the lowest filling of the orbitals (48 atoms, 8 k-points, spin-polarised, light settings): 41 s on 16 vCPUs (Intel Xeon).", "r²SCAN+U relaxation, 5 runs (spin-polarised): from 42 s (24 atoms, 168 k-points, 2 steps) to 4.7 min (48 atoms, 48 k-points, 10 steps) on 16 vCPUs (Intel Xeon), summing to 11 min.", "r²SCAN+U single point with band energies, 3 runs (48 atoms, spin-polarised): from 84 s (30 k-points, bands at 14 k-points) to 8.0 min (90 k-points, bands at 181 k-points) on 16 vCPUs (Intel Xeon), summing to 15 min.", "r²SCAN+U+SOC single point with band energies (48 atoms, 30 k-points, bands at 14 k-points): 3.7 min on 16 vCPUs (Intel Xeon).", "Together these used 14 vCPU-hours."]}}